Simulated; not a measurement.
{"formula": "Bi2GeS4", "space_group": "R-3m", "property": "Seebeck coefficient against doping and temperature", "of": {"carriers": "holes"}, "method": {"name": "Boltzmann equation at a constant relaxation time, on HSE06's bands with spin–orbit coupling, as our own script fitted them to its levels and r²SCAN's", "program": "The DFT code and BoltzTraP2 26.3.1", "known_error": "In our tests on 16 doped crystals with gaps under 1 eV in r²SCAN, it missed 66 measured coefficients by 20 μV/K in the median, and nine in ten by under 70. Our checks add no k-points between the lines that a note describes, so a value can occasionally be off by several times what they show, above all where many bands cross near an edge, as in a supercell."}, "notes": ["Each mass is that of one parabolic band with as many holes and the same conductivity or Seebeck coefficient. Those are of the holes alone, and count the undoped crystal's own among them.", "The values without an axis are for grains of all orientations side by side.", "While one sign of carrier conducts, the coefficient depends on how the relaxation time changes with energy, and not on its length. The second set of values has scattering in proportion to the density of states, which in doped crystals missed measurements by more, nearly always falling short, and sometimes had the wrong sign.", "Doping only moves the Fermi level in the static crystal's bands, which is crude at 10²¹ per cm³. Phonon drag and polarons are left out, and whether the crystal can be so doped or so heated isn't calculated.", "The remaining notes are on the crystal's structure and ground state.", "The ground state's two gaps alone don't show whether spin–orbit coupling has inverted the bands.", "Without spin–orbit coupling, the gap in r²SCAN+rVV10 of a compound of Pb, Bi or Po can be far wider than the real one, as it is in PbTe and Bi₂Te₃.", "With spin–orbit coupling a gap in r²SCAN+rVV10 is usually too narrow, unless the bands are inverted, so it needn't be nearer the real one than the gap without."], "caution": "Some of these results are doubtful; see the notes after them.", "values": {"net_doping_per_cm3": [1e+18, 1e+19, 1e+20, 1e+21], "seebeck_coefficient_microvolt_per_K": {"300 K": [568, 372, 193, 88], "600 K": [689, 499, 306, 142], "900 K": [174, 524, 359, 173]}, "seebeck_coefficient_with_scattering_by_density_of_states_microvolt_per_K": {"300 K": [494, 298, 118, 17], "600 K": [524, 401, 210, 60], "900 K": [-364, 191, 272, 106]}, "seebeck_coefficient_by_axis_microvolt_per_K": {"a": {"300 K": [574, 377, 198, 95], "600 K": [696, 509, 317, 152], "900 K": [51, 519, 369, 182]}, "c": {"300 K": [561, 365, 185, 77], "600 K": [679, 482, 290, 124], "900 K": [590, 533, 341, 155]}}, "conductivity_over_relaxation_time_1e18_per_ohm_m_s": {"300 K": [0.057, 0.57, 5.4, 42], "600 K": [0.045, 0.44, 4.3, 36], "900 K": [0.11, 0.36, 3.4, 30]}, "conductivity_over_relaxation_time_by_axis_1e18_per_ohm_m_s": {"a": {"300 K": [0.048, 0.48, 4.6, 39], "600 K": [0.04, 0.4, 3.9, 35], "900 K": [0.13, 0.35, 3.3, 30]}, "c": {"300 K": [0.075, 0.74, 6.9, 48], "600 K": [0.053, 0.53, 5.1, 39], "900 K": [0.079, 0.39, 3.8, 31]}}, "undoped_seebeck_coefficient_microvolt_per_K": {"600 K": -62, "900 K": -24}, "undoped_seebeck_coefficient_with_scattering_by_density_of_states_microvolt_per_K": {"600 K": -568, "900 K": -380}, "undoped_seebeck_coefficient_by_axis_microvolt_per_K": {"a": {"600 K": -228, "900 K": -138}, "c": {"600 K": 636, "900 K": 536}}, "undoped_conductivity_over_relaxation_time_1e18_per_ohm_m_s": {"600 K": 0.006, "900 K": 0.12}, "undoped_conductivity_over_relaxation_time_by_axis_1e18_per_ohm_m_s": {"a": {"600 K": 0.0072, "900 K": 0.14}, "c": {"600 K": 0.0034, "900 K": 0.059}}, "undoped_carriers_of_each_sign_per_cm3": {"600 K": 5.2e+16, "900 K": 1.3e+18}, "fermi_level_below_the_valence_band_top_eV": {"300 K": [-0.1, -0.04, 0.03, 0.15], "600 K": [-0.28, -0.16, -0.04, 0.12], "900 K": [-0.44, -0.31, -0.13, 0.08]}, "conductivity_mass_in_electron_masses": {"300 K": [0.49, 0.5, 0.52, 0.67], "600 K": [0.63, 0.64, 0.65, 0.78], "900 K": [0.81, 0.81, 0.82, 0.94]}, "seebeck_mass_in_electron_masses": {"300 K": [1.8, 1.8, 1.9, 3.1], "600 K": [2.4, 2.4, 2.5, 2.8], "900 K": [2.5, 2.5, 2.5, 2.5]}, "highest_power_factor_over_relaxation_time_1e10_W_per_m_K2_s": {"300 K": 33, "600 K": 73, "900 K": 89}, "doping_at_that_power_factor_per_cm3": {"300 K": 1e+21, "600 K": 9e+20, "900 K": 9e+20}, "seebeck_coefficient_at_that_power_factor_microvolt_per_K": {"300 K": 88, "600 K": 149, "900 K": 179}, "with_a_coefficient_of_at_least_100_microvolt_per_K": {"highest_power_factor_over_relaxation_time_1e10_W_per_m_K2_s": {"300 K": 32}, "doping_at_that_power_factor_per_cm3": {"300 K": 7e+20}, "seebeck_coefficient_at_that_power_factor_microvolt_per_K": {"300 K": 100}}, "gap_of_these_bands_eV": 0.73}, "structure": {"cell": {"a": 3.959, "c": 37.547}, "sites": [["Bi", "6c", 0, 0, 0.4238], ["Ge", "3a", 0, 0, 0], ["S", "6c", 0, 0, 0.1294], ["S", "6c", 0, 0, 0.2936]], "relaxed_in": "r²SCAN+rVV10", "starting_structure": "a calculated one, made by putting other elements into a structure from the Materials Project or the Crystallography Open Database and relaxing it with the learned potential PET-OMat"}, "ground_state": {"method": "r²SCAN+rVV10", "program": "dft", "energy_above_hull_meV_per_atom": 68, "magnetic_order": "none"}, "notes_on_the_results": {"notes": ["The bands are r²SCAN's, corrected by a fit to HSE06's own levels at 40 k-points. Near the edges the fit misses a point that is left out of it by about 3 meV, on average.", "The bands have a gap of 0.73 eV, against a gap of 0.50 eV in r²SCAN with spin–orbit coupling.", "The sums count the calculated bands' states within 1.2 eV of the band edges, with BoltzTraP2's limit on the Fermi function's argument (fd._FD_XMAX) set to 60. For the second set, our script finds the mean squared velocity at each energy in bins of 0.005 meV, on up to eight randomly shifted k-meshes.", "BoltzTraP2 interpolated the bands from 3,117 k-points that symmetry leaves distinct, and misses further points near the edges by about 1 meV. The crystal's lattice planes lie up to 12.5 Å apart, so each k-point near a band edge was put on a line of 16 across the zone, at right angles to those planes. As a check, the sums were repeated with lines of half as many, and with a Fourier series that is smoother from one line to the next, each time with other random shifts. That changes the given tables of Seebeck coefficients and conductivities by 1% or less, with a coefficient's size taken as at least 86 μV/K and at most 500.", "The undoped crystal's own electrons and holes change the coefficient by 10 μV/K or more up to 10¹⁹ per cm³ at 900 K, and the second set's often at heavier doping and lower temperature too. Those values hang on the gap, and on giving electrons and holes the same relaxation time.", "The undoped values hang on the gap, and the coefficient above all on the assumption that electrons and holes have the same relaxation time. At 600 K they hold only for a perfect crystal, since a real one's defects can outnumber so few carriers. At 300 K so few carriers cross the gap that they aren't given.", "The highest power factor is sought among the dopings of 10¹⁷ to 10²¹ per cm³ that give the coefficient the carriers' own sign, and leave the Fermi level within 0.5 eV of the gap. At 300 K it is still rising at one of those limits. At 300 K its coefficient is under 100 μV/K in size, so the carriers' own conduction of heat would leave a poor thermoelectric.", "The remaining notes are on the crystal's structure and ground state.", "Another structure of this formula, one built by analogy with a form of PbBi₂S₄, in space group Pnma, lies 9 meV per atom below the crystal."]}, "run_times": {"this_property": ["r²SCAN single point, 2 runs (7 atoms): 4 s (256 k-points) and 6 s (64 k-points) on 4 vCPUs.", "r²SCAN single point with band energies, 3 runs (7 atoms, 64 k-points): from 4 s (bands at 11 k-points) to 10 s (bands at 14 k-points) on 4 vCPUs (Intel Xeon), summing to 24 s.", "r²SCAN+SOC single point with band energies, 19 runs (7 atoms, 64 k-points): from 7 s (bands at 30 k-points) to 31 s (bands at 181 k-points) on 16 vCPUs, summing to 7.5 min.", "r²SCAN+SOC single point with band energies, 2 runs (7 atoms, 64 k-points): 6 s (bands at 8 k-points) and 6 s (bands at 7 k-points) on 4 vCPUs (Intel Xeon 6975P-C).", "Gaussian-process model of a hybrid's correction to the bands, 3 runs: 1 s each on 4 vCPUs (Intel Xeon), summing to 3 s.", "HSE06+SOC single point with band energies, 2 runs (7 atoms, 49 k-points, light settings): 64 s (bands at 18 k-points) and 68 s (bands at 14 k-points) on 16 vCPUs (AMD EPYC).", "BoltzTraP2, band interpolation and Boltzmann transport, 3 runs (7 atoms, 5 bands): from 15 s (1,569 irreducible k-points) to 61 s (3,117 irreducible k-points) on 4 vCPUs (AMD EPYC), summing to 2.0 min.", "Together these used 2.8 vCPU-hours."]}}